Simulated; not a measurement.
{"material": "amorphous Ti₆₃La₃₇ oxide", "nominal_atomic_percent": {"La": 13.14, "O": 64.48, "Ti": 22.38}, "how_its_cells_were_made": "The learned potential PET-MAD-S 1.6 cooled 6 melts of about 101 atoms (starting temperature 3200 to 3800 K) at 71 to 83 K/ps, with its pressure corrected to DFT's, to 45% of their starting temperature, and then to 300 K in a few ps. VASP, in r²SCAN+rVV10 without spin, then relaxed each glass's atoms and volume at 0 K. Springs kept the hot anions from pairing. So fast a quench leaves more disorder than a real glass has, and the composition may really crystallise or unmix.", "cells": 6, "density": {"method": "The volume that VASP's r²SCAN+rVV10 gave after the learned potential's quench.", "known_error": "It was 4% from the measured density (root mean square) in 45 oxide glasses and dense films.", "g_per_cm3": 4.98}, "thermal_conductivity": {"method": "Calculated by the harmonic theory of Allen and Feldman, in r²SCAN+rVV10 without spin, by our plane-wave PAW DFT code. That relaxed each cell's atoms again at its volume, to 0.003 eV/Å, and found its force constants by perturbation theory, at 500 eV and Γ. They were interpolated to 4×4×4 wavevectors, with the long-ranged forces of the Born charges. A mode's diffusivity sums its couplings to the others by the heat flux, and we gave that sum's delta function a Gaussian's standard deviation of 1 to 1.2 meV, which is four spacings of the lower half of the modes. The modes have Bose–Einstein statistics, and the structure is frozen at every temperature. Anharmonicity, the long free paths of sound waves, any electrons' heat and a film's interfaces are left out.", "known_error": "It usually reads low, and it failed its check on films. For about 55 bulk oxide glasses at room temperature, it gave a median 0.8 of the measured value, and 0.65 to 1.1 for eight in ten. About a quarter of those were measured as diffusivities, which we multiplied by our own heat capacities. For 19 oxide and nitride films the median was 0.8 too, but that range was 0.5 to 1.6, and it predicted the changes between one laboratory's films no better than assuming none. In–Zn and In–Ga–Zn oxides read 0.45 to 0.75, and no oxide of Hf or Zr could be checked. Other temperatures are nearly unchecked, and the cold values can be much lower still, as Si₃N₄'s was at 100 K.", "numerical_tests": "In tests on three to fourteen oxide cells each, other k-points, a higher cutoff or HSE06 moved the value at 300 K by under 2%. Twice the atoms moved Al₂O₃'s by 2%, and SiO₂'s by −1 ± 8%. VASP's force constants, with our own sum, agreed within 3% in two cells.", "cautions": ["Some of these results are doubtful; see the notes after them."], "at_300_k_w_per_m_k": 0.851, "its_standard_error_over_the_cells": 0.01, "by_cell_at_300_k_w_per_m_k": {"1": 0.884, "2": 0.876, "3": 0.839, "4": 0.862, "5": 0.814, "6": 0.83}, "thermal_diffusivity_at_300_k_mm2_per_s": 0.354, "by_temperature_w_per_m_k": {"100 K": 0.409, "150 K": 0.576, "200 K": 0.699, "250 K": 0.787, "300 K": 0.851, "400 K": 0.93, "500 K": 0.975, "600 K": 1.0}, "notes_on_the_results": {"cautions": ["In cell 2, some interpolated modes away from Γ are imaginary, and are left out."]}}, "minimum_thermal_conductivity": {"method": "Cahill and Pohl's formula, for comparison, with the speeds of sound from Voigt's averages of VASP's r²SCAN+rVV10 elastic constants. For those a learned potential proposed how the ions follow a strain.", "known_error": "For about 75 oxides and nitrides, the value at 300 K was a median 1.0 times the measured one, and 0.7 to 1.6 for eight in ten. Such cells' Young's moduli average about a fifth under the measured ones, so the speeds are probably a tenth low.", "longitudinal_and_transverse_speeds_km_per_s": [5.4, 2.75], "at_300_k_w_per_m_k": 0.96, "at_high_temperature_w_per_m_k": 1.1}, "thermodynamics": {"method": "Our harmonic sums over the same r²SCAN+rVV10 modes of our DFT code, at constant volume.", "known_error": "They weren't checked against measurements. They leave out anharmonicity, expansion, the glass transition and the configurational entropy.", "heat_capacity_j_per_g_k": {"100 K": 0.2, "150 K": 0.304, "200 K": 0.383, "250 K": 0.441, "300 K": 0.483, "400 K": 0.537, "500 K": 0.567, "600 K": 0.586}, "vibrational_entropy_at_300_k_j_per_k_and_mole_of_atoms": 20.2, "zero_point_energy_mev_per_atom": 67.2}, "vibrations": {"method": "Our sums over the same harmonic r²SCAN+rVV10 modes and Allen–Feldman diffusivities of our DFT code, with the cells pooled. A participation ratio is 1 where all atoms share a mode's energy equally.", "known_error": "They weren't checked against measurements. In four cells of various glasses, VASP's wavenumbers agreed within about 5 cm⁻¹ (root mean square). So small a cell describes the lowest band poorly, and overstates a localised mode's participation ratio.", "columns": ["per cent of the modes", "their mean diffusivity in mm²/s", "per cent of the conductivity at 300 K", "their mean participation ratio at Γ", "per cent of the infrared intensity at Γ, by the Born charges of every cell"], "by_wavenumber_per_cm": {"0 to 50": [1.9, 0.816, 5.7, 0.14, 0.2], "50 to 100": [7.5, 0.493, 13.5, 0.19, 1.4], "100 to 150": [9.0, 0.4, 13.0, 0.3, 3.3], "150 to 200": [8.7, 0.357, 10.9, 0.43, 5.7], "200 to 250": [9.1, 0.327, 10.0, 0.45, 6.8], "250 to 300": [8.8, 0.316, 8.9, 0.44, 7.7], "300 to 350": [8.4, 0.314, 8.1, 0.42, 9.5], "350 to 400": [7.9, 0.322, 7.2, 0.39, 8.3], "400 to 450": [6.8, 0.294, 5.3, 0.39, 9.8], "450 to 500": [6.1, 0.278, 4.2, 0.33, 8.7], "500 to 550": [5.2, 0.279, 3.3, 0.3, 9.3], "550 to 600": [4.5, 0.301, 2.8, 0.28, 8.2], "600 to 650": [4.1, 0.311, 2.3, 0.3, 8.5], "650 to 700": [3.0, 0.337, 1.6, 0.31, 5.8], "700 to 750": [3.1, 0.301, 1.4, 0.28, 3.1], "750 to 800": [3.1, 0.264, 1.1, 0.21, 1.9], "800 to 850": [2.3, 0.199, 0.5, 0.14, 1.4], "850 to 900": [0.6, 0.129, 0.1, 0.06, 0.4]}}, "dielectric_response": {"method": "Perturbation theory in r²SCAN+rVV10 by our DFT code, on a shifted 2×2×2 mesh, with the ions' part from the harmonic modes at Γ. One soft mode can dominate that part in a cell, so these are medians over every cell.", "known_error": "These weren't themselves checked against measurements. In 356 oxide cells both constants were a median 2% above those of a method in VASP, whose static constant erred by about 25% against measured oxides. That one was 1.6 to 1.8 times too high for five of nine films with much La or Zr, and only 0.4 to 0.6 of the four highest measured constants, those of Nb₂O₅, SrTa₂O₆, LaLuO₃ and a bismuth borate.", "electronic_dielectric_constant": 4.77, "static_dielectric_constant": 28.3, "mean_born_charges_e": {"La": 4.41, "O": -2.53, "Ti": 4.7}}, "run_times": ["r²SCAN+rVV10 relaxation, perturbation theory with a field and Allen–Feldman sums in our DFT code, 6 runs (96 to 104 atoms): 494 to 675 s each on 16 vCPUs (AMD EPYC)."]}